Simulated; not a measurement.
{"formula": "Zr3Tc", "space_group": "Immm", "property": "orbital make-up of the electronic states", "method": {"name": "r²SCAN, with Löwdin's projections of the states", "program": "our DFT code", "known_error": "In our tests on 61 crystals, our DFT code and VASP agreed within 0.05 eV on a centre and 1 point on a share nine times in ten, but another choice of orbitals often changes a share by 10 to 60% of itself, and typically moves a centre by 0.1 eV, or by 0.3 for an early metal's d and 0.7 for a metal's p."}, "notes": ["Our DFT code projects the states on free atoms' orbitals, made orthogonal by Löwdin's method, and our own script averages over energy, so counts and shares are approximate.", "A shell's centre is the mean energy of the middle 80% of its filled states, over all its element's atoms, and its marks are the means around their 10% and 90% points. Its count includes its share of the bonds, so a formally empty shell has one too.", "Energies are from the Fermi level, and states are counted down to −12 eV, or −17 for Zr 4d. A shell may have gaps between its marks, so its centre is a mean and needn't be a level. Weight in a distant band can pull a mark far out, and the centre too.", "Densities of states are of both spins, and are converged to about 5%, except beside narrow peaks and in dips. Those at the Fermi level are averaged over about 0.1 eV, so beside a steep edge they take in its tail.", "The rest of the states lies in shells that aren't named, such as most elements' outer s, or in no orbital, as between the atoms. Most metals' empty p shells aren't projected on, so their neighbours' counts and shares take in part of that weight."], "values": {"filled_shells": {"Zr 4d": {"electrons_per_atom": 3.0, "centre_eV": -1.77, "lower_mark_eV": -3.2, "upper_mark_eV": -0.4}, "Tc 4d": {"electrons_per_atom": 6.3, "centre_eV": -1.97, "lower_mark_eV": -3.2, "upper_mark_eV": -0.9}}, "states_at_the_fermi_level_per_eV_per_atom": 0.84, "mean_states_per_eV_per_atom_in_ranges_from_the_fermi_level": {"−1.5 to 0 eV": 1.07, "−0.3 to 0 eV": 0.74, "0 to 0.3 eV": 0.98, "0 to 1.5 eV": 0.84}, "shares_at_the_fermi_level_percent": {"Zr 4d": 77, "Tc 4d": 9, "the rest": 14}, "states_at_the_fermi_level_per_eV_per_atom_of_its_element": {"Zr 4d": 0.86, "Tc 4d": 0.3}}, "structure": {"cell": {"a": 3.366, "b": 4.925, "c": 9.938}, "sites": [["Zr", "2a", 0, 0, 0], ["Zr", "4j", 0.5, 0, 0.2849], ["Tc", "2c", 0.5, 0.5, 0]], "relaxed_in": "r²SCAN", "starting_structure": "a calculated one from the Alexandria database"}, "ground_state": {"method": "r²SCAN", "program": "our DFT code", "energy_above_hull_meV_per_atom": 4, "magnetic_order": "none"}, "notes_on_the_results": {"notes": ["Within 1.5 eV of the Fermi level the density of states, per eV and atom and averaged over about 0.1 eV, is highest (1.77) at the lower end of that range. Within 1.5 eV of the Fermi level it is lowest (0.70) at −0.25 eV."]}, "run_times": {"this_property": ["Our DFT code, r²SCAN single point with density of states (4 atoms, 11×11×11 k-mesh, 21×21×21 k-mesh for the density of states): 33 s on 16 vCPUs (Intel Xeon)."]}}